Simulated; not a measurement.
{"material": "amorphous B₀.₇Al₀.₃O₁.₅ on 4H-SiC", "family": "amorphous insulators on GaN and silicon carbide", "design": {"channel": "4H-SiC", "host": "B", "guest": "Al", "share": 0.3, "nitrogen": 0}, "what": "one cell of amorphous B₀.₇Al₀.₃O₁.₅", "formula": "Al15B35O75", "method": "Quenched from the melt with the learned potential PET-MAD, which also gave the vibrations, and relaxed with its cell in r²SCAN (our DFT code). The gap with vibrations is from one snapshot, so its difference from the gap at rest is noisy. A gap is at Γ. It passes over one filled level for every 20 anions, and up to as many empty ones that are spread over fewer than ten atoms. The optical permittivity is from r²SCAN in VASP.", "check_against_measurements": {"summary": "Barriers for holes were compared with 18 photoemission values from three groups, mostly of simple oxides on GaN. A change of insulator within one group's values was 0.63 eV off, against 1.03 eV for predicting no change, but among the metal oxides alone it was hardly better than predicting no change. Barriers for electrons failed the same check (1.6 eV off, no better than no change), and oxynitrides, the interface's own dipole and the other properties are unchecked.", "properties": {"barrier for holes": {"bar": "missed, with an error in a change of 0.63 eV, where 0.5 was allowed and predicting no change gives 1.03", "least_change_taken_as_resolved": "0.65 eV"}}, "failed": {"barrier for electrons": "an error in a change of 1.63 eV, against a bar of 0.50 and 1.60 for predicting no change"}}, "known_limit": "Against 12 measured cases on GaN and SiC, ten of this method's conduction edges were within about 0.8 eV, as often high as low. MgO's was about 3 eV too low, and that of an oxide of Al and Ti 1.5 eV too high. So a change in the barrier for electrons between insulators was no better than predicting none.", "caveats": ["By our own rule, a cell is partly crystallised if its cations' strongest Bragg peak is over half a perfect crystal's. Glassy ones have 0.15 to 0.4 of it, and some lie between.", "The hybrid's gaps of these glasses can miss those of real films by about 2 eV either way. Silica's is 9.9 eV against a measured 8.9 (Afanas'ev and Stesmans, 2000), and MgO's barriers on GaN are 2.3 eV for holes and 0.1 for electrons, against a measured 1.2 and 2.8 (Supardan and colleagues, 2019)."], "quench_ps": 14.1, "partly_crystallised": false, "density_g_cm3": 1.834, "optical_permittivity_zz": 2.052, "gap_ev": {"r2scan": 5.405, "hse06": 6.486, "dielectric_dependent_pbe0": 9.605, "dielectric_dependent_pbe0_with_vibrations": 9.007}, "cations": {"Al": {"anions_around": 4.133, "median_bond_angstrom": 1.759}, "B": {"anions_around": 3.0, "median_bond_angstrom": 1.365}}, "largest_force_left_ev_angstrom": 0.05, "structure_from_learned_potential": {"lattice_angstrom": [[12.094, 0.0, 0.0], [0.0, 12.094, 0.0], [0.0, 0.0, 12.094]], "sites_fractional": [["O", 0.1628, 0.8667, 0.1592], ["O", 0.1524, 0.4675, 0.0738], ["O", 0.2515, 0.2952, 0.1938], ["O", 0.9597, 0.892, 0.0364], ["Al", 0.8943, 0.4543, 0.4454], ["O", 0.5923, 0.7625, 0.6251], ["B", 0.5211, 0.1996, 0.8052], ["O", 0.4715, 0.258, 0.7243], ["Al", 0.2308, 0.4369, 0.1905], ["O", 0.2902, 0.8451, 0.3032], ["O", 0.3708, 0.504, 0.5036], ["O", 0.6283, 0.9247, 0.8528], ["B", 0.0845, 0.0436, 0.8801], ["O", 0.797, 0.1089, 0.5347], ["B", 0.7986, 0.3063, 0.7498], ["O", 0.3062, 0.285, 0.5621], ["Al", 0.6786, 0.5131, 0.8154], ["Al", 0.8895, 0.9688, 0.7498], ["Al", 0.2837, 0.427, 0.6002], ["Al", 0.531, 0.2614, 0.3578], ["B", 0.7037, 0.5436, 0.5722], ["B", 0.8922, 0.0837, 0.4827], ["B", 0.6046, 0.0335, 0.8714], ["B", 0.3668, 0.8446, 0.3851], ["O", 0.054, 0.3195, 0.9882], ["B", 0.4347, 0.9775, 0.5314], ["B", 0.3162, 0.1469, 0.3277], ["O", 0.7211, 0.7277, 0.0682], ["Al", 0.5051, 0.4503, 0.4646], ["O", 0.8082, 0.0957, 0.2585], ["O", 0.6779, 0.8675, 0.1931], ["B", 0.9184, 0.9643, 0.112], ["O", 0.7113, 0.418, 0.1311], ["O", 0.4045, 0.7457, 0.426], ["B", 0.2669, 0.8569, 0.1937], ["O", 0.8508, 0.442, 0.3139], ["B", 0.6597, 0.7104, 0.697], ["Al", 0.0221, 0.2891, 0.8411], ["O", 0.4541, 0.9009, 0.6122], ["O", 0.6842, 0.5831, 0.9369], ["O", 0.0908, 0.1642, 0.8992], ["O", 0.6297, 0.0839, 0.97], ["B", 0.7541, 0.6563, 0.983], ["B", 0.6028, 0.1946, 0.9851], ["O", 0.5365, 0.4781, 0.8035], ["O", 0.3959, 0.945, 0.4297], ["O", 0.4124, 0.7254, 0.6884], ["O", 0.9111, 0.877, 0.642], ["O", 0.1466, 0.1651, 0.0892], ["O", 0.9901, 0.1377, 0.4961], ["O", 0.5349, 0.7938, 0.0779], ["Al", 0.1124, 0.8708, 0.0283], ["B", 0.6948, 0.1136, 0.3005], ["O", 0.8588, 0.6708, 0.9486], ["O", 0.5188, 0.307, 0.4987], ["O", 0.3478, 0.4447, 0.7288], ["O", 0.5452, 0.0888, 0.7925], ["O", 0.635, 0.2453, 0.0781], ["O", 0.755, 0.4017, 0.7841], ["B", 0.644, 0.793, 0.1108], ["O", 0.5466, 0.2507, 0.9034], ["B", 0.1136, 0.4705, 0.7337], ["B", 0.4593, 0.8579, 0.1327], ["B", 0.7778, 0.1403, 0.644], ["O", 0.2483, 0.6874, 0.592], ["B", 0.0109, 0.2504, 0.5034], ["O", 0.248, 0.157, 0.4204], ["O", 0.086, 0.5528, 0.8009], ["Al", 0.1072, 0.6221, 0.549], ["O", 0.8925, 0.9965, 0.4066], ["O", 0.8719, 0.2556, 0.1571], ["O", 0.8045, 0.519, 0.541], ["O", 0.1872, 0.615, 0.4171], ["O", 0.8942, 0.2664, 0.7938], ["O", 0.9913, 0.7657, 0.7812], ["O", 0.5151, 0.3924, 0.1274], ["B", 0.6238, 0.3565, 0.1123], ["O", 0.1381, 0.4625, 0.2992], ["B", 0.0515, 0.4258, 0.0605], ["B", 0.8593, 0.1509, 0.1583], ["B", 0.9704, 0.7866, 0.668], ["B", 0.2224, 0.234, 0.4952], ["O", 0.6608, 0.2145, 0.321], ["O", 0.6919, 0.5988, 0.6848], ["O", 0.1092, 0.362, 0.7568], ["Al", 0.9314, 0.7888, 0.9225], ["B", 0.2979, 0.7185, 0.6915], ["O", 0.5087, 0.4075, 0.3218], ["Al", 0.4431, 0.2203, 0.5887], ["O", 0.2624, 0.1063, 0.2346], ["O", 0.2396, 0.73, 0.7833], ["Al", 0.8467, 0.4003, 0.1802], ["O", 0.9126, 0.9325, 0.2212], ["O", 0.1564, 0.4961, 0.6242], ["O", 0.0119, 0.0167, 0.8028], ["Al", 0.3207, 0.6414, 0.4709], ["B", 0.4458, 0.447, 0.7664], ["O", 0.1227, 0.2788, 0.5143], ["B", 0.1134, 0.5327, 0.3769], ["O", 0.0227, 0.5367, 0.4479], ["O", 0.7042, 0.7585, 0.7872], ["B", 0.4607, 0.4351, 0.2158], ["O", 0.6058, 0.5285, 0.5217], ["O", 0.9343, 0.3275, 0.5031], ["B", 0.7171, 0.8599, 0.8352], ["O", 0.1481, 0.9802, 0.9428], ["B", 0.6037, 0.9395, 0.2378], ["O", 0.953, 0.4538, 0.0957], ["O", 0.0155, 0.7157, 0.5956], ["O", 0.8247, 0.8894, 0.8621], ["B", 0.1023, 0.2159, 0.0036], ["O", 0.4213, 0.1807, 0.3255], ["O", 0.8955, 0.0725, 0.084], ["B", 0.2213, 0.1919, 0.1733], ["Al", 0.1108, 0.6906, 0.8305], ["O", 0.4949, 0.9343, 0.2103], ["O", 0.0793, 0.7486, 0.9589], ["O", 0.3644, 0.4893, 0.2134], ["B", 0.4843, 0.797, 0.6386], ["O", 0.7456, 0.2461, 0.6675], ["O", 0.4474, 0.0854, 0.5538], ["O", 0.3502, 0.8469, 0.1146], ["O", 0.7882, 0.0645, 0.7243], ["O", 0.6363, 0.0192, 0.3121], ["B", 0.8726, 0.9998, 0.2997]]}, "structure_after_r2scan": {"lattice_angstrom": [[11.953, -0.053, 0.03], [-0.053, 12.068, -0.298], [0.03, -0.298, 12.457]], "sites_fractional": [["O", 0.1649, 0.8635, 0.1579], ["O", 0.1483, 0.4803, 0.0914], ["O", 0.2712, 0.3043, 0.1753], ["O", 0.9574, 0.8876, 0.0409], ["Al", 0.8946, 0.4338, 0.4475], ["O", 0.6008, 0.7489, 0.6253], ["B", 0.5324, 0.2082, 0.7977], ["O", 0.482, 0.2699, 0.7178], ["Al", 0.2322, 0.4421, 0.1966], ["O", 0.2644, 0.855, 0.3182], ["O", 0.3717, 0.5084, 0.4959], ["O", 0.6343, 0.935, 0.8387], ["B", 0.0917, 0.0504, 0.8961], ["O", 0.7737, 0.0986, 0.55], ["B", 0.8279, 0.3097, 0.7503], ["O", 0.2986, 0.2861, 0.5599], ["Al", 0.697, 0.5046, 0.8068], ["Al", 0.9012, 0.9716, 0.7576], ["Al", 0.297, 0.4329, 0.597], ["Al", 0.5154, 0.2644, 0.3549], ["B", 0.7099, 0.538, 0.5742], ["B", 0.8637, 0.0725, 0.4886], ["B", 0.6134, 0.0447, 0.8573], ["B", 0.3484, 0.8479, 0.3918], ["O", 0.0559, 0.3357, 0.9861], ["B", 0.4413, 0.9813, 0.5297], ["B", 0.2923, 0.1541, 0.3331], ["O", 0.7199, 0.7487, 0.0349], ["Al", 0.5076, 0.4559, 0.4643], ["O", 0.7931, 0.0986, 0.2505], ["O", 0.6658, 0.8864, 0.16], ["B", 0.9112, 0.962, 0.1131], ["O", 0.7061, 0.426, 0.1405], ["O", 0.3938, 0.7478, 0.4145], ["B", 0.2554, 0.8333, 0.2104], ["O", 0.8546, 0.4296, 0.3182], ["B", 0.6652, 0.7045, 0.6991], ["Al", 0.0469, 0.297, 0.8397], ["O", 0.512, 0.9105, 0.5782], ["O", 0.686, 0.581, 0.9256], ["O", 0.102, 0.1732, 0.9072], ["O", 0.6312, 0.0972, 0.956], ["B", 0.7562, 0.66, 0.9652], ["B", 0.5994, 0.2065, 0.9766], ["O", 0.5691, 0.4431, 0.7793], ["O", 0.3722, 0.946, 0.4479], ["O", 0.4108, 0.7709, 0.6688], ["O", 0.9206, 0.8779, 0.6487], ["O", 0.1265, 0.1899, 0.0997], ["O", 0.9687, 0.1142, 0.5093], ["O", 0.5305, 0.75, 0.1002], ["Al", 0.1117, 0.8759, 0.0342], ["B", 0.6775, 0.1167, 0.2868], ["O", 0.8647, 0.669, 0.9371], ["O", 0.5136, 0.3119, 0.4954], ["O", 0.3885, 0.4408, 0.7009], ["O", 0.5604, 0.1008, 0.7771], ["O", 0.6224, 0.2581, 0.0708], ["O", 0.8022, 0.4118, 0.7886], ["B", 0.638, 0.7905, 0.0967], ["O", 0.5448, 0.2597, 0.896], ["B", 0.1365, 0.476, 0.74], ["B", 0.451, 0.8028, 0.1632], ["B", 0.778, 0.138, 0.6574], ["O", 0.2514, 0.6893, 0.5856], ["B", 0.9965, 0.2259, 0.5161], ["O", 0.2237, 0.1576, 0.4234], ["O", 0.1083, 0.5623, 0.8034], ["Al", 0.1092, 0.6132, 0.5529], ["O", 0.8511, 0.999, 0.3994], ["O", 0.8582, 0.254, 0.1486], ["O", 0.8087, 0.5018, 0.5443], ["O", 0.1818, 0.605, 0.4192], ["O", 0.9275, 0.263, 0.7754], ["O", 0.9957, 0.7653, 0.7791], ["O", 0.5076, 0.406, 0.1353], ["B", 0.6156, 0.368, 0.1155], ["O", 0.1388, 0.4425, 0.3067], ["B", 0.0478, 0.437, 0.07], ["B", 0.8475, 0.1491, 0.153], ["B", 0.9752, 0.7844, 0.67], ["B", 0.2065, 0.2274, 0.5086], ["O", 0.6445, 0.2181, 0.3111], ["O", 0.7035, 0.5947, 0.6844], ["O", 0.1426, 0.3699, 0.7684], ["Al", 0.9356, 0.7901, 0.9174], ["B", 0.3006, 0.7408, 0.677], ["O", 0.5037, 0.4099, 0.325], ["Al", 0.4372, 0.2267, 0.5802], ["O", 0.2361, 0.1256, 0.2391], ["O", 0.243, 0.7555, 0.768], ["Al", 0.8413, 0.3985, 0.1851], ["O", 0.9051, 0.9381, 0.2206], ["O", 0.1677, 0.4955, 0.6291], ["O", 0.0244, 0.0143, 0.8176], ["Al", 0.3179, 0.6412, 0.4626], ["B", 0.4811, 0.396, 0.7379], ["O", 0.1059, 0.2526, 0.5496], ["B", 0.1126, 0.5143, 0.3846], ["O", 0.0263, 0.5132, 0.4597], ["O", 0.7036, 0.7587, 0.7892], ["B", 0.4557, 0.4451, 0.2259], ["O", 0.6117, 0.5314, 0.5218], ["O", 0.925, 0.3039, 0.4941], ["B", 0.7211, 0.8638, 0.8314], ["O", 0.1486, 0.994, 0.9664], ["B", 0.5888, 0.9321, 0.2296], ["O", 0.9467, 0.4566, 0.1058], ["O", 0.0157, 0.7085, 0.5975], ["O", 0.8299, 0.8916, 0.8608], ["B", 0.0986, 0.2327, 0.0083], ["O", 0.4009, 0.1828, 0.3364], ["O", 0.8852, 0.0666, 0.0828], ["B", 0.2148, 0.2087, 0.172], ["Al", 0.1228, 0.7037, 0.8239], ["O", 0.4837, 0.8883, 0.236], ["O", 0.0873, 0.7598, 0.9502], ["O", 0.3614, 0.5044, 0.2315], ["B", 0.505, 0.8113, 0.6228], ["O", 0.7546, 0.2475, 0.6834], ["O", 0.4419, 0.0895, 0.5623], ["O", 0.3418, 0.779, 0.1526], ["O", 0.8012, 0.0678, 0.734], ["O", 0.6128, 0.0247, 0.2935], ["B", 0.8533, 0.005, 0.294]]}, "run_times": ["r²SCAN and HSE06 on the channel's crystal in our DFT code (8 atoms): 8 s on 16 vCPUs (Intel Xeon).", "melt, quench and vibrations of the glass with PET-MAD, 6 runs (125 atoms): 2,327 to 3,425 s each on 4 vCPUs (AMD EPYC).", "r²SCAN relaxation of the glass in our DFT code, 6 runs (125 atoms): 206 to 721 s each on 16 vCPUs (AMD EPYC, Intel Xeon).", "levels of the glass in our DFT code, once with HSE06 and twice with dielectric-dependent PBE0, 6 runs (125 atoms): 221 to 334 s each on 16 vCPUs (AMD EPYC).", "melt and quench of the insulator on the channel with PET-MAD, 10 runs (305 atoms): 788 to 6,338 s each on 16 vCPUs (AMD EPYC, Intel Xeon).", "r²SCAN relaxation of the stack in our DFT code, 10 runs (401 atoms): 216 to 737 s each on 16 vCPUs (AMD EPYC, Intel Xeon)."]}